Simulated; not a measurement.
{"material": "amorphous As₁₉Si₁₈Sb₅Se₅₈", "family": "infrared chalcogenide glasses", "design": {"base": "Se", "second": "Sb", "second_percent": 5, "third": "As", "third_percent": 19, "fourth": "Si", "fourth_percent": 18}, "nominal_atomic_percent": {"As": 19.0, "Sb": 5.0, "Se": 58.0, "Si": 18.0}, "method": "A learned potential (a NEP) cooled 6 melts of about 100 atoms (starting temperature 1200 K) at 0.7 K/ps, under 0.3 GPa, and another, PET-MAD, annealed them. r²SCAN+rVV10 then relaxed each glass's atoms and volume at 0 K. The melts were cooled under a load, which was chosen to bring six trial glasses near their measured densities. So fast a quench leaves more disorder than a real glass has, and the composition may really crystallise or unmix. VASP then calculated the cells in r²SCAN+rVV10 at one k-point, without spin. A cell counts as relaxed if no force is over 0.15 eV/Å. A learned potential proposes how the ions follow a strain or a field, and directions in which it slides are pinned. That can leave one cell's modulus a fifth too high. The moduli are Voigt's averages, an upper bound. Neighbours are counted within 0.4 Å of the sum of their covalent radii but not across four-membered rings, and their means are over the atoms. The mean bond length averages each kind of bond's median. The formation energy is from the elements' crystals and molecules, whose runs had their own cutoff and k-meshes, with no correction. The electrons' responses are plain r²SCAN's. The spectrum is of independent electrons on a finer mesh, with the empty bands raised by HSE06's shift. Tauc's line is fitted where α is 100,000 to 400,000 per cm. The index is at 1550 nm, from that spectrum alone. The index leaves out the defects' absorption, below the Tauc gap or under 0.25 eV in r²SCAN. A nearly gapless cell's index can be a fifth from the others'.", "check_against_measurements": {"summary": "Against measurements on chalcogenide films and glasses, this method's mean error, and its root-mean-square error in a change, were: density 3% low and 4% (32 cases, and 1 with no value); Young's modulus 14% low and 20% (32 cases); index 7% high and 11% (18 cases); dielectric constant κ 4% high and 24% (8 cases, and 2 with no value); Tauc gap 22% low and 29% (27 cases). Over amorphous materials of all sorts, they were 1% high and 2% for 50 bond lengths, and 1% high and 13% for 53 coordination numbers. Between like materials the Tauc gap did no better than predicting no change. There were too few cases to judge dielectric constant κ. No formation energy or thermal conductivity was compared.", "properties": {"density": {"bar": "met", "least_change_taken_as_resolved": "10%"}, "Young's modulus": {"bar": "missed, with an error in a change of 20%, against a bar of 13% and 44% for predicting no change", "least_change_taken_as_resolved": "22%"}, "refractive index": {"bar": "missed, with an error in a change of 11%, against a bar of 3.5% and 22% for predicting no change", "least_change_taken_as_resolved": "13%"}, "mean bond length": {"bar": "missed, with an error in a change of 2.7% among films, against a bar of 2% and 22% for predicting no change", "least_change_taken_as_resolved": "4%"}, "mean coordination number": {"bar": "missed, with an error in a change of 13% (15% among films), against a bar of 10% and 69% for predicting no change", "least_change_taken_as_resolved": "17%"}}, "failed": {"Tauc gap, between like materials": "an error in a change of 29%, against a bar of 9% and 24% for predicting no change"}}, "remarks": ["Tauc's line is fitted to the cells' mean r²SCAN spectrum of independent electrons, raised by that much, where α is 100,000 to 400,000 cm⁻¹."], "density_g_per_cm3": {"mean": 3.906, "standard_error": 0.038, "cells": 6}, "youngs_modulus_gpa": {"mean": 13.754, "standard_error": 1.018, "cells": 6}, "refractive_index": {"mean": 2.459, "standard_error": 0.013, "cells": 4}, "static_dielectric_constant": {"mean": 8.163, "standard_error": 0.251, "cells": 4}, "tauc_gap_ev": {"mean": 1.889, "standard_error": 0.084, "cells": 4}, "mean_coordination": {"mean": 2.607, "standard_error": 0.007, "cells": 6}, "mean_bond_length_angstrom": {"mean": 2.382, "standard_error": 0.002, "cells": 6}, "formation_energy_ev_per_atom": {"mean": -0.24, "standard_error": 0.002, "cells": 6}, "reuss_lower_bound_on_youngs_modulus_gpa": 11.583, "neighbours": {"As": {"As": {"number": 1.07, "median_distance_angstrom": 2.5}, "Sb": {"number": 0.114, "median_distance_angstrom": 2.716}, "Se": {"number": 1.719, "median_distance_angstrom": 2.428}, "Si": {"number": 0.114, "median_distance_angstrom": 2.375}}, "Sb": {"As": {"number": 0.433, "median_distance_angstrom": 2.716}, "Sb": {"number": 0.067, "median_distance_angstrom": 2.894}, "Se": {"number": 2.567, "median_distance_angstrom": 2.63}}, "Se": {"As": {"number": 0.563, "median_distance_angstrom": 2.428}, "Sb": {"number": 0.221, "median_distance_angstrom": 2.63}, "Si": {"number": 1.204, "median_distance_angstrom": 2.285}}, "Si": {"As": {"number": 0.12, "median_distance_angstrom": 2.375}, "Se": {"number": 3.88, "median_distance_angstrom": 2.285}}}, "spectrum": {"note": "Near and below the gap it includes the defect states that so fast a quench leaves.", "photon_energy_ev": [0.9, 1.4, 1.9, 2.4, 2.9, 3.4, 3.9, 4.4, 4.9], "epsilon_2": [0.0, 0.006, 0.316, 1.389, 2.848, 4.736, 5.974, 6.856, 7.15]}, "notes_on_the_results": {"remarks": ["HSE06's highest filled and lowest empty levels at Γ, which may be a defect's, lie 1.97, 1.96, 1.48, 1.53 eV apart in the cells. It puts the six levels on each side of the gap 0.53 eV further apart, on average, than r²SCAN does.", "The cells' own indices are 2.456, 2.444, 2.439, 2.495, and those cells' mean density is 3.859 g/cm³."]}, "run_times": ["melt and quench on a learned NEP in LAMMPS, and an anneal on PET-MAD-S 1.6, 6 runs (100 atoms): 795 to 1,270 s each on 4 vCPUs (AMD EPYC, Intel Xeon).", "r²SCAN+rVV10 relaxation in VASP, 6 runs (100 atoms): 306 to 1,248 s each on 16 vCPUs (AMD EPYC, Intel Xeon).", "r²SCAN response to a field in VASP, 4 runs (100 atoms): 903 to 1,948 s each on 16 vCPUs (AMD EPYC, Intel Xeon).", "r²SCAN+rVV10 force constants in VASP, 4 runs (100 atoms): 436 to 678 s each on 16 vCPUs (AMD EPYC, Intel Xeon).", "r²SCAN+rVV10 elastic constants in VASP, 6 runs (100 atoms): 679 to 5,101 s each on 16 vCPUs (AMD EPYC, Intel Xeon).", "HSE06 levels in VASP, 4 runs (100 atoms): 177 to 421 s each on 16 vCPUs (AMD EPYC, Intel Xeon).", "r²SCAN optical spectrum in VASP, 4 runs (100 atoms): 433 to 628 s each on 16 vCPUs (AMD EPYC, Intel Xeon)."]}